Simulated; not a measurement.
{"formula": "C13H14N2O2", "space_group": "P-1", "property": "electric field gradients and quadrupole couplings", "method": {"name": "r²SCAN+rVV10", "program": "dft", "known_error": "In our tests on 74 crystals, 83 quadrupole couplings of various elements lay typically 10% from the measured ones, and within 25% four times in five, though small ones can be far off."}, "notes": ["The gradients are for atoms at rest. Vzz is the tensor's principal value of largest size. A coupling is the size of eQVzz/h, for the isotope's tabulated quadrupole moment Q (Stone, IAEA, INDC(NDS)-0833, 2021). A site's number counts its element's sites in the structure's order.", "Our tests had no ²H, and no ¹⁴N in a molecule. Where water or a CH₃, NH₃ or NH₄ group turns, a measured coupling is an average, and can be far smaller."], "caution": "Some of these results are doubtful; see the notes after them.", "structure": {"cell": {"a": 5.028, "b": 8.97, "c": 12.753, "alpha": 76.73, "beta": 82.82, "gamma": 79.6}, "sites": [["C", "2i", 0.0355, 0.3417, 0.2576], ["C", "2i", 0.072, 0.442, 0.1586], ["C", "2i", 0.1305, 0.435, 0.8767], ["C", "2i", 0.1684, 0.2587, 0.6115], ["C", "2i", 0.207, 0.6361, 0.6767], ["C", "2i", 0.2607, 0.9957, 0.7397], ["C", "2i", 0.2567, 0.8707, 0.9364], ["C", "2i", 0.3092, 0.3402, 0.5151], ["C", "2i", 0.3461, 1.0028, 0.8486], ["C", "2i", 0.3704, 0.4137, 0.8111], ["C", "2i", 0.4101, 0.5126, 0.7115], ["C", "2i", 0.4314, 0.8966, 0.4166], ["C", "2i", 0.4492, 0.7506, 0.5041], ["H", "2i", 0.0404, 0.0046, 0.743], ["H", "2i", 0.0358, 0.8786, 0.9438], ["H", "2i", 0.0845, 0.8357, 0.5659], ["H", "2i", 0.0998, 0.3573, 0.9543], ["H", "2i", 0.1922, 0.2456, 0.2856], ["H", "2i", 0.2615, 0.4252, 0.1089], ["H", "2i", 0.2229, 0.4531, 0.4722], ["H", "2i", 0.2557, 0.1147, 0.8679], ["H", "2i", 0.3173, 0.8733, 1.0151], ["H", "2i", 0.3514, 0.885, 0.7189], ["H", "2i", 0.3426, 0.7576, 0.918], ["H", "2i", 0.4, 0.5085, 0.3358], ["H", "2i", 0.4331, 0.003, 0.1575], ["H", "2i", 0.467, 0.6803, 0.1637], ["O", "2i", 0.0569, 0.7062, 0.3451], ["O", "2i", 0.2492, 0.0077, 0.4108], ["N", "2i", 0.2373, 0.7436, 0.5792], ["N", "2i", 0.3394, 0.1172, 0.6513]], "relaxed_in": "r²SCAN+rVV10", "starting_structure": "a measured one from the Crystallography Open Database"}, "values": {"sites": {"C1": {"Vzz_1e21_V_per_m2": 2.35, "asymmetry": 0.33}, "C2": {"Vzz_1e21_V_per_m2": 2.96, "asymmetry": 0.14}, "C3": {"Vzz_1e21_V_per_m2": 2.65, "asymmetry": 0.18}, "C4": {"Vzz_1e21_V_per_m2": 3.3, "asymmetry": 0.97}, "C5": {"Vzz_1e21_V_per_m2": -3.09, "asymmetry": 0.06}, "C6": {"Vzz_1e21_V_per_m2": 3.37, "asymmetry": 0.24}, "C7": {"Vzz_1e21_V_per_m2": 0.47, "asymmetry": 0.19}, "C8": {"Vzz_1e21_V_per_m2": -0.6, "asymmetry": 0.2}, "C9": {"Vzz_1e21_V_per_m2": -0.61, "asymmetry": 0.7}, "C10": {"Vzz_1e21_V_per_m2": 3.06, "asymmetry": 0.12}, "C11": {"Vzz_1e21_V_per_m2": 2.62, "asymmetry": 0.36}, "C12": {"Vzz_1e21_V_per_m2": 3.53, "asymmetry": 0.38}, "C13": {"Vzz_1e21_V_per_m2": -2.53, "asymmetry": 0.69}, "H1": {"Vzz_1e21_V_per_m2": 2.69, "asymmetry": 0.07, "isotope": "2H", "quadrupole_coupling_size_MHz": 0.186, "highest_NQR_line_MHz": 0.143}, "H2": {"Vzz_1e21_V_per_m2": 2.8, "asymmetry": 0.03, "isotope": "2H", "quadrupole_coupling_size_MHz": 0.194, "highest_NQR_line_MHz": 0.147}, "H3": {"Vzz_1e21_V_per_m2": 3.15, "asymmetry": 0.19, "isotope": "2H", "quadrupole_coupling_size_MHz": 0.218, "highest_NQR_line_MHz": 0.174}, "H4": {"Vzz_1e21_V_per_m2": 2.92, "asymmetry": 0.06, "isotope": "2H", "quadrupole_coupling_size_MHz": 0.202, "highest_NQR_line_MHz": 0.154}, "H5": {"Vzz_1e21_V_per_m2": 2.82, "asymmetry": 0.08, "isotope": "2H", "quadrupole_coupling_size_MHz": 0.195, "highest_NQR_line_MHz": 0.15}, "H6": {"Vzz_1e21_V_per_m2": 2.91, "asymmetry": 0.06, "isotope": "2H", "quadrupole_coupling_size_MHz": 0.201, "highest_NQR_line_MHz": 0.154}, "H7": {"Vzz_1e21_V_per_m2": 2.93, "asymmetry": 0.11, "isotope": "2H", "quadrupole_coupling_size_MHz": 0.203, "highest_NQR_line_MHz": 0.158}, "H8": {"Vzz_1e21_V_per_m2": 2.73, "asymmetry": 0.01, "isotope": "2H", "quadrupole_coupling_size_MHz": 0.189, "highest_NQR_line_MHz": 0.142}, "H9": {"Vzz_1e21_V_per_m2": 2.83, "asymmetry": 0.02, "isotope": "2H", "quadrupole_coupling_size_MHz": 0.196, "highest_NQR_line_MHz": 0.148}, "H10": {"Vzz_1e21_V_per_m2": 2.71, "asymmetry": 0.06, "isotope": "2H", "quadrupole_coupling_size_MHz": 0.187, "highest_NQR_line_MHz": 0.143}, "H11": {"Vzz_1e21_V_per_m2": 2.78, "asymmetry": 0.03, "isotope": "2H", "quadrupole_coupling_size_MHz": 0.192, "highest_NQR_line_MHz": 0.146}, "H12": {"Vzz_1e21_V_per_m2": 2.95, "asymmetry": 0.08, "isotope": "2H", "quadrupole_coupling_size_MHz": 0.204, "highest_NQR_line_MHz": 0.157}, "H13": {"Vzz_1e21_V_per_m2": 2.73, "asymmetry": 0.02, "isotope": "2H", "quadrupole_coupling_size_MHz": 0.189, "highest_NQR_line_MHz": 0.143}, "H14": {"Vzz_1e21_V_per_m2": 2.9, "asymmetry": 0.05, "isotope": "2H", "quadrupole_coupling_size_MHz": 0.2, "highest_NQR_line_MHz": 0.153}, "O1": {"Vzz_1e21_V_per_m2": -15.1, "asymmetry": 0.01, "isotope": "17O", "quadrupole_coupling_size_MHz": 9.38, "highest_NQR_line_MHz": 2.81}, "O2": {"Vzz_1e21_V_per_m2": -14.6, "asymmetry": 0.16, "isotope": "17O", "quadrupole_coupling_size_MHz": 9.06, "highest_NQR_line_MHz": 2.7}, "N1": {"Vzz_1e21_V_per_m2": -6.66, "asymmetry": 0.39, "Vzz_axis": "at 88° to the line to its nearest atom, an H", "isotope": "14N", "quadrupole_coupling_size_MHz": 3.29, "highest_NQR_line_MHz": 2.79}, "N2": {"Vzz_1e21_V_per_m2": -7.27, "asymmetry": 0.18, "Vzz_axis": "at 86° to its shortest bond (to C)", "isotope": "14N", "quadrupole_coupling_size_MHz": 3.59, "highest_NQR_line_MHz": 2.86}}}, "ground_state": {"method": "r²SCAN+rVV10", "program": "dft", "energy_above_hull_meV_per_atom": 161, "magnetic_order": "none"}, "notes_on_the_results": {"notes": ["By Löwdin's projections, N1's p orbital along the axis of Vzz holds 1.56 electrons, and the two across it 1.24 each on average; N2's p orbital along the axis of Vzz holds 1.55 electrons, and the two across it 1.19 each on average. These counts move charge from anions to cations, so they compare only between sites with like neighbours, and to about 0.03 electron. In our tests such counts followed large changes of a gradient, but not always those of about 10%.", "Where the asymmetry is near 1, Vzz's sign and axis say little.", "The remaining notes are on the crystal's structure and ground state.", "Its volume ends 8% smaller than in the measured structure from which it began. The calculation leaves out thermal and zero-point expansion.", "In our tests on crystals of molecules, so narrow a gap in r²SCAN+rVV10 was typically 25 to 40% narrower than HSE06's, which may itself be too narrow."]}, "run_times": {"this_property": ["r²SCAN+rVV10 single point with electric field gradients (62 atoms, 80 k-points): 15 s on 16 vCPUs (AMD EPYC).", "r²SCAN+rVV10 single point (62 atoms, 80 k-points): 21 s on 16 vCPUs (AMD EPYC).", "Together these used 9.6 vCPU-minutes."]}}